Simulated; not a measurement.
{"formula": "Co3Al3Si4", "space_group": "Im-3m", "property": "Bader charges", "method": {"name": "r²SCAN, with Bader's analysis of the density", "program": "our DFT code", "known_error": "In our tests on over 100 crystals, our DFT code's and VASP's mean charges of an element differed by 0.01 e in the median, and by about 0.3 e at most, in perchlorates, where our DFT code's match a calculation with all the electrons."}, "notes": ["A Bader charge is not an oxidation state: in a salt it's usually smaller, and in an alloy it also counts how the atoms share the space.", "Our own script averages the atoms' charges, and gives any maximum of the density on a bond between two like atoms of a non-metal or metalloid to those atoms.", "Electrons between the atoms, as in an electride, count as an atom's unless the density has a maximum there.", "The remaining notes are on the crystal's structure and ground state.", "r²SCAN puts the magnetic metals Cr, Fe and Co too low in energy beside many of their compounds, so one that has been made can seem unstable, most of all where that element is among its competing phases."], "values": {"mean_charges_e": {"Co": -2.22, "Al": 1.78, "Si": 0.34}, "mean_basin_volumes_Å3": {"Co": 18.6, "Al": 7.1, "Si": 13.2}}, "structure": {"cell": {"a": 8.037}, "sites": [["Co", "12e", 0.3349, 0, 0], ["Al", "12d", 0.25, 0, 0.5], ["Si", "16f", 0.1608, 0.1608, 0.1608]], "relaxed_in": "r²SCAN", "starting_structure": "a calculated one from the Materials Project"}, "ground_state": {"method": "r²SCAN", "program": "our DFT code", "energy_above_hull_meV_per_atom": 41, "magnetic_order": "none"}, "run_times": {"this_property": ["Our DFT code, r²SCAN single point with Bader charges (20 atoms, 7×7×7 k-mesh): 64 s on 4 vCPUs (AMD EPYC)."]}}